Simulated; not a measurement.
{"step": "Ti(CH2)(CH3)* → Ti(CH3)* + CH2*", "face": "TiSi(210)", "about": "Part of a network of reactions for the thermal atomic layer deposition of TiSi on itself. The slab was cut from the crystal at rev-vdW-DF2's lattice (a = 6.520, b = 3.632, c = 4.994 Å), and is 8.2 Å thick, with its lowest 56% of atoms held and Si outermost. In rev-vdW-DF2 it had the lowest surface energy of 38 endings of 9 low-index faces that aren't polar, each in its smallest cell, at chemical potentials midway between those of the film's equilibria with its two neighbouring solids. In rev-vdW-DF2's tests of this slab with Cl, CO and an adatom, a finer k-mesh than the energies' moved an energy of adsorption by up to 0.005 eV (0.3%), a wider cell (where the site was the same) by 0.006 eV (0.4%), and more held layers by 0.03 eV (1.6%), where the percentages are of those energies' mean size.", "method": "Plane-wave PAW DFT in our DFT code. rev-vdW-DF2 made the structures and vibrations, from starts that learned potentials proposed, and r²SCAN+rVV10, optB88-vdW and RPBE are single points on those structures. optB88-vdW is close kin to rev-vdW-DF2, so their agreement shows little, and RPBE has no dispersion, so it binds large fragments too weakly. A star marks what is adsorbed. Each fragment is alone in its cell on a clean face, where a film that grows is crowded and rough. Energies are electronic, with no zero-point energy unless they say so. The slab is Ti32Si32, with its lowest 36 atoms held, in a cell of 0.97 nm² by 25 Å, with a dipole correction. Its k-mesh is 2×2 shifted for structures and 3×3 shifted for energies, which are extrapolated from a Gaussian smearing of 0.2 eV. Each energy had a search for lower electronic states. rev-vdW-DF2's also tested for a magnet, and the other methods have spin only where it found one. Wavenumbers are with the slab held still, so by the reduced mass the stretch of a bond to one of its atoms is too low, by up to about half where that atom is much the lighter. Reactants and products are each at their lowest found, and apart, from runs that aren't among those timed here. Atoms count as bonded within 1.22 times the sum of their covalent radii plus 0.1 Å, and hollows of different stacking aren't told apart.", "search": "The learned potential PET-MAD began 18 scans and 40 guesses with the bonds half made, and refined the lowest, which it also tried at 24 other places. Another learned potential climbed from 32 copies of the lowest tops. DFT tried 3 of the lowest paths, and a lower one may exist. Moves between sites and conformers are taken to be faster than the step. One calculator jumped between all these structures, which is the likely cause of any warning on its trajectory's energy.", "known_errors": ["Against 15 barriers of small molecules on Ru, Rh, Ir and NiAl, derived from measurements (three are those of functionals that match molecular beams, one of them RPBE), the mean absolute error was 0.41 eV (46% of the mean size) in rev-vdW-DF2, 0.50 (55%) in r²SCAN+rVV10, 0.35 (39%) in optB88-vdW and 0.16 (18%) in RPBE. On average rev-vdW-DF2 put the 7 from the gas 0.56 eV (77%) too low, the 5 splittings on the surface 0.29 eV (31%) too low and the 3 recombinations 0.28 eV (22%) too high. In rev-vdW-DF2, 29 differences between them of over 0.2 eV (0.87 on average) were 58% off, and 86% had the right sign. So rev-vdW-DF2 missed our pass mark (0.2 eV and 25%, with differences under 50% off and 85% right in sign). RPBE met it. Trends between faces are barely tested. No measured case had a halogen, a precursor or a large ligand, or was on Mo or a silicide.", "In all 26 whole reactions that were checked against tabulated enthalpies (of metal halides, carbonyls and RuO₄), all four methods put the way from the gaseous precursor to the film too far uphill, by a mean 1.6 to 1.9 eV a molecule (47% to 57% of the mean size). Their spread doesn't show this error, and how it's shared among the steps is unknown.", "A random 162 steps were searched again on PET-MAD alone, about three times as hard and from another seed. In rev-vdW-DF2 its top was over 0.1 eV lower (about 14% of a typical barrier) in 24, and that much higher in 11. Only 10 of the lower ones were converged saddles that lead to the products, and those were at most 0.5 eV lower.", "As a test of the program alone, VASP made r²SCAN+rVV10 single points on the same structures for 1099 steps of smaller fragments without spin. Its barriers differed from our DFT code's by a mean 0.004 eV (0.6% of their mean size), and by at most 0.03."], "outcome": "The top is a saddle that was converged on DFT's forces, with a negative curvature along its mode. DFT relaxations from its two sides gave the structures before and after it. Those could stop at 0.05 eV/Å, so either may be a shelf and no true minimum.", "top_above_the_reactants_eV": {"rev-vdW-DF2": 0.8, "r²SCAN+rVV10": 0.83, "optB88-vdW": 0.77, "RPBE": 0.73, "range": "0.10 eV, 13% of their mean size (0.06 eV without RPBE)"}, "reaction_energy_eV": {"rev-vdW-DF2": 0.45, "r²SCAN+rVV10": 0.36, "optB88-vdW": 0.43, "RPBE": 0.4, "range": "0.09 eV, 22% of their mean size (0.09 eV without RPBE)", "signs": "agree"}, "rates": {"about": "By transition-state theory, at kT/h over the highest in free energy of the top and the two sides, with no tunnelling, diffusion or count of equivalent paths. Where two fragments meet, a constant is per site, and is to be multiplied by both coverages. The adsorbate's atoms vibrate harmonically on a rigid slab, with imaginary modes and those under 50 cm⁻¹ raised to that, which understates the entropy of what is loosely bound.", "°C": [200, 300, 400], "forward": {"rev-vdW-DF2_zero_point_change_to_the_top_eV": -0.02, "rev-vdW-DF2_prefactor_over_the_top_at_300_°C_per_s": "7.0e+12", "log10_rate_constant_per_s": {"rev-vdW-DF2": [4.5, 6.0, 7.1], "r²SCAN+rVV10": [4.2, 5.7, 6.8], "optB88-vdW": [4.8, 6.3, 7.3], "RPBE": [5.3, 6.6, 7.6], "range": [1.1, 0.9, 0.8], "range_without_RPBE": [0.6, 0.6, 0.5]}}, "backward": {"rev-vdW-DF2_zero_point_change_to_the_top_eV": -0.03, "rev-vdW-DF2_prefactor_over_the_top_at_300_°C_per_s": "5.3e+12", "log10_rate_constant_per_s": {"rev-vdW-DF2": [9.3, 9.9, 10.3], "r²SCAN+rVV10": [8.0, 8.8, 9.4], "optB88-vdW": [9.4, 10.0, 10.4], "RPBE": [9.5, 10.1, 10.5], "range": [1.5, 1.3, 1.1], "range_without_RPBE": [1.4, 1.2, 1.0]}}}, "in_rev-vdW-DF2": {"apart": {"Ti(CH2)(CH3)*": "Ti to 2 Si and 3 Ti; C to 1 Si and 2 Ti; H to 1 Ti; C to 1 Ti", "Ti(CH3)*": "Ti to 2 Si and 3 Ti; C to 1 Ti", "CH2*": "C to 1 Si and 2 Ti"}, "along_the_path": {"before": {"eV_against_the_top_on_the_structures_mesh": -0.74, "parting_Ti1–C2_Å": 2.15, "bonded": "Ti to 2 Si and 3 Ti; C to 1 Si and 2 Ti; H to 1 Ti; C to 1 Ti"}, "top": {"eV_against_the_top_on_the_structures_mesh": 0.0, "parting_Ti1–C2_Å": 3.21, "bonded": "Ti to 2 Si and 3 Ti; C to 1 Si and 1 Ti; C to 1 Ti"}, "after": {"eV_against_the_top_on_the_structures_mesh": -0.27, "parting_Ti1–C2_Å": 3.79, "bonded": "Ti to 2 Si and 3 Ti; C to 1 Si and 2 Ti; C to 1 Ti"}}, "at_the_top": {"bonds_to_the_slab_Å": {"Ti1–Si(s)": [2.4, 2.83], "Ti1–Ti(s)": [2.82, 2.83, 3.0], "C2–Si(s)": [1.9], "C2–Ti(s)": [2.22], "C5–Ti(s)": [2.41]}, "own_bonds_Å": {"C2–H3": 1.13, "C2–H4": 1.1, "Ti1–C5": 2.1, "C5–H6": 1.11, "C5–H7": 1.12, "C5–H8": 1.11}, "bader_charge_e": -0.78, "bader_charges_e": {"Ti1": 1.02, "C2": -1.2, "H3": -0.04, "H4": 0.01, "C5": -0.56, "H6": 0.01, "H7": -0.02, "H8": -0.01}, "work_function_eV": {"clean": 4.59, "with_it": 3.81}, "d_band_centre_of_the_bonded_atoms_when_clean_eV": 1.03, "largest_move_of_a_slab_atom_Å": 0.36, "wavenumbers_cm-1": "140i 100 130 157 250 267 311 335 357 379 517 533 539 605 718 1152 1320 1353 1358 2681 2779 2848 2866 2931", "structure_Å": "Ti1 0.00 0.00 1.27; C2 2.51 -2.00 1.18; H3 2.98 -3.01 1.30; H4 2.60 -1.57 2.19; C5 -0.98 1.67 2.08; H6 -1.48 2.66 1.98; H7 -0.07 1.87 2.70; H8 -1.69 1.03 2.65; Si(s) -0.77 -0.07 -1.01; Ti(s) 1.49 1.15 -0.84; Ti(s) 0.98 -2.04 -0.42; Ti(s) -1.22 2.28 -0.25; Si(s) -1.58 -2.06 0.13; Si(s) 3.12 -0.60 0.05"}}, "run_times": ["a search for a fragment's poses with the learned potential PET-MAD (72 atoms): 380 s on 16 vCPUs (Intel Xeon).", "a search for a step's saddles with the learned potential PET-MAD (72 atoms): 675 s on 16 vCPUs (Intel Xeon).", "rev-vdW-DF2 search for a saddle and its ends in our DFT code, with the learned potential PET-MAD choosing the steps (72 atoms): 723 s on 16 vCPUs (Intel Xeon).", "rev-vdW-DF2 relaxation of a slab in our DFT code (64 atoms): 52 s on 16 vCPUs (Intel Xeon).", "rev-vdW-DF2 single point on a slab in our DFT code, with a search for lower electronic states, 3 runs (64 to 72 atoms): 60 to 404 s each on 16 vCPUs (AMD EPYC, Intel Xeon).", "r²SCAN+rVV10 single point on a slab in our DFT code, with a search for lower electronic states, 2 runs (64 to 72 atoms): 144 to 346 s each on 16 vCPUs (Intel Xeon).", "optB88-vdW single point on a slab in our DFT code, with a search for lower electronic states, 2 runs (64 to 72 atoms): 28 to 72 s each on 16 vCPUs (AMD EPYC, Intel Xeon).", "RPBE single point on a slab in our DFT code, with a search for lower electronic states, 2 runs (64 to 72 atoms): 32 to 51 s each on 16 vCPUs (Intel Xeon).", "searches for saddles and their ends with a learned potential, and not DFT (72 atoms): 27 s on one shared H100.", "rev-vdW-DF2 force constants of an adsorbate by finite differences in our DFT code, 2 runs (72 atoms): 175 to 259 s each on 16 vCPUs (AMD EPYC)."]}